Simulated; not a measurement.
{"formula": "NaP7", "space_group": "I4_1/acd", "property": "band gap under pressure", "method": {"name": "r²SCAN, from cells of slightly less and more volume with the shape and atoms relaxed, at 0 K", "program": "dft", "known_error": "In our tests of r²SCAN on nine mostly stiff crystals without moments, the gap's dE/d ln V was on average 1.0 eV from the measured one and its dE/dP 7 meV per GPa, though a soft crystal's error per GPa can be many times that."}, "notes": ["The remaining notes are on the crystal's structure and ground state.", "The gap in r²SCAN is typically 20 to 30% too narrow, by our tests."], "caution": "Some of these results are doubtful; see the notes after them.", "structure": {"origin_choice": 2, "cell": {"a": 14.336, "c": 14.903}, "sites": [["Na", "16f", 0.1154, 0.3654, 0.125], ["P", "16e", 0.4757, 0, 0.25], ["P", "32g", 0.0698, 0.0594, 0.3512], ["P", "32g", 0.0871, 0.0746, 0.0772], ["P", "32g", 0.1823, 0.0428, 0.9647]], "relaxed_in": "r²SCAN", "starting_structure": "a calculated one from the Materials Project"}, "values": {"gap_slope_with_pressure_meV_per_GPa": -20.8, "gap_slope_with_log_volume_eV": 0.38, "least_direct_gap_slope_with_log_volume_eV": 0.29, "hydrostatic_bulk_modulus_GPa": 18.1}, "ground_state": {"method": "r²SCAN", "program": "dft", "energy_above_hull_meV_per_atom": 0, "band_gap_eV": 1.97, "magnetic_order": "none"}, "notes_on_the_results": {"notes": ["With 2% less and more volume (steps of 0.02 in ln V), and the shape and atoms relaxed, the pressure changes by +0.38 and −0.34 GPa, which is a bulk modulus of 18.1 GPa. Each 1% of volume changes a by 0.41% and c by 0.19%.", "The r²SCAN gap changes by −8 meV when squeezed and by +7 meV when stretched, so dE/d ln V is 0.38 eV and dE/dP is −20.8 meV per GPa.", "The least direct gap changes by −7 meV when squeezed and by +5 meV when stretched, so its dE/d ln V is 0.29 eV and its dE/dP is −16.3 meV per GPa.", "A slope of under 1 eV in the volume is within the method's error, so even its sign is unsure."]}, "run_times": {"this_property": ["r²SCAN relaxation in a fixed cell, 5 runs (64 atoms, 3×3×3 k-mesh): from 16 s (1 step) to 65 s (6 steps) on 16 vCPUs (AMD EPYC), summing to 3.0 min.", "r²SCAN single point with band energies, 3 runs (64 atoms, 2×2×2 k-mesh, bands at 10 k-points): 17 to 22 s each on 16 vCPUs (AMD EPYC), summing to 56 s.", "Together these used 62 vCPU-minutes."]}}